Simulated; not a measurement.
{"formula": "Ra2PoF2", "space_group": "I4/mmm", "property": "refractive index and optical absorption", "method": {"name": "r²SCAN with spin–orbit coupling, by independent particles, with the shift that would give HSE06's gap without the coupling, and without excitons, local fields or phonons", "program": "dft", "known_error": "In our tests it missed 15 measured gaps of compounds of Tl, Pb or Bi by 0.4 eV on average, mostly too low, and eight refractive indices were 4% too high."}, "notes": ["Each transition is smeared by 0.1 eV, which limits how well an onset is placed.", "The remaining notes are on the crystal's structure and ground state.", "Nearly all the compounds of Po and Ra from which the hull is built are copies of like elements' compounds, so a missing competing phase is likelier than usual.", "Without spin–orbit coupling, the gap in r²SCAN+rVV10 of a compound of Pb, Bi or Po can be far wider than the real one, as it is in PbTe and Bi₂Te₃.", "With spin–orbit coupling a gap in r²SCAN+rVV10 is usually too narrow, so it needn't be nearer the real one than the gap without."], "caution": "Some of these results are doubtful; see the notes after them.", "structure": {"cell": {"a": 4.546, "c": 14.313}, "sites": [["Ra", "4e", 0, 0, 0.3552], ["Po", "2a", 0, 0, 0], ["F", "4d", 0, 0.5, 0.25]], "relaxed_in": "r²SCAN+rVV10", "starting_structure": "a guess, made by putting other elements into another crystal's structure, with its cell estimated from like compounds, by learned potentials and a fit to DFT's volumes"}, "values": {"refractive_index_at_long_wavelengths": 2.22, "electronic_permittivity": 4.94, "refractive_index_at_589_nm": 2.47, "refractive_index_at_589_nm_by_polarisation": {"across c": 2.56, "along c": 2.29}, "birefringence_at_long_wavelengths": 0.118, "birefringence_at_589_nm": 0.268, "abbe_number": null, "onset_of_direct_absorption_at_1_per_μm_eV": 2.05, "onset_above_band_gap_eV": 0.14, "onset_of_direct_absorption_at_10_per_μm_eV": 3.03, "direct_absorption_at_589_nm_per_μm": 1.3, "efficiency_of_an_ideal_solar_cell_0.5_μm_thick_by_direct_absorption_percent": 20.4}, "ground_state": {"method": "r²SCAN+rVV10", "program": "dft", "energy_above_hull_meV_per_atom": 0, "magnetic_order": "none"}, "notes_on_the_results": {"notes": ["Every transition is moved up by 0.17 eV, which without the coupling would make the least direct gap 2.60 eV, as in HSE06. The coupling narrows r²SCAN's least direct gap by 0.69 eV, to 1.74 eV, which the shift makes 1.91 eV. It narrows r²SCAN's band gap by 0.69 eV, and the same change turns the 2.60 eV in HSE06 into 1.91 eV.", "Some polarisation reaches 1 per μm at 1.99 eV, and at 2.73 eV all of them do, a spread of 0.74 eV. By axis, it is first reached at 1.99 eV across c and 2.73 eV along c.", "Up to 9 eV, the mean ε₂, smoothed by 0.1 eV, has peaks of 6.4 at 4.1 eV, 6.4 at 5.2 eV, 4.8 at 6.1 eV and 2.8 at 7.7 eV.", "Light of 589 nm lies above the direct gap, so the index there is the real part of a complex one, which we haven't tested and which can change fast with the wavelength. The mean index rises by 0.1499 from 656 to 486 nm, for an Abbe number of 9.8, which doesn't count, since the crystal absorbs at or near those wavelengths.", "Sunlight (AM1.5G) offers 16.7 mA/cm² above the band gap of 1.91 eV, of which a film 500 nm thick on a mirror, with no reflection at its front, absorbs 13.8. With only the radiative loss of a perfect absorber with that gap, a film's efficiency would be 20.4%.", "Without the coupling, by the same functional and shift, absorption would reach 1 per μm at 2.66 eV, which is 0.06 eV above its band gap of 2.60 eV; the spread between polarisations would be 1.01 eV; the index at 589 nm would be 2.34; a film's efficiency would be 9.2%."]}, "run_times": {"this_property": ["r²SCAN single point, 2 runs (5 atoms): 7 s (75 k-points) and 14 s (243 k-points) on 4 vCPUs (Intel Xeon).", "r²SCAN single point with band energies, 4 runs (5 atoms, 75 k-points): from 6 s (bands at 3 k-points) to 10 s (bands at 54 k-points) on 4 vCPUs (Intel Xeon), summing to 30 s.", "HSE06 single point with band energies (5 atoms, 75 k-points, bands at 2 k-points): 26 s on 16 vCPUs (Intel Xeon).", "r²SCAN+SOC single point with band energies (5 atoms, 75 k-points, with a search for the band edges over many further k-points): 30 s on 16 vCPUs (Intel Xeon).", "r²SCAN+SOC single point with independent-particle optics (5 atoms, 147 k-points, 18,375-point k-mesh for the optics, 74 empty bands): 20 min on 32 vCPUs (Intel Xeon).", "r²SCAN single point with independent-particle optics (5 atoms, 147 k-points, 18,375-point k-mesh for the optics, 37 empty bands): 3.2 min on 16 vCPUs (Intel Xeon).", "r²SCAN single point with independent-particle optics (5 atoms, 147 k-points, 37 empty bands, k·p interpolation between the k-points): 71 s on 4 vCPUs (Intel Xeon).", "Together these used 12 vCPU-hours."]}}